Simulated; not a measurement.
{"formula": "LuVO4", "space_group": "I4_1/amd", "property": "dielectric response", "method": {"name": "r²SCAN perturbation theory, at 0 K", "program": "dft", "known_error": "In our tests against measurements, in r²SCAN, electronic permittivities under 5, in transition metals' compounds, were typically 10% off (4 crystals), and static ones under 20 were 4% off (85, mostly measured at room temperature)."}, "notes": ["The indices and the reflectance, at normal incidence, hold well below the gap and above the vibrations, and the polarisability is by Clausius and Mossotti's relation. A single permittivity is a mean over directions, and the single index and the reflectance follow from the mean electronic permittivity. The principal indices are listed lowest first, and the birefringence is their spread.", "Tensors have x along a and y in the plane of a and b, and a Born tensor is that of the atom at its site's listed position, with a row for each direction of the field.", "The listed frequencies are harmonic, at Γ and transverse, with each degenerate set given once. Stability away from Γ wasn't calculated.", "The remaining notes are on the crystal's structure and ground state.", "In our tests on thirteen oxides of pentavalent V, the gap in r²SCAN was from 13% narrower than the measured one to 30% wider, and more often wider."], "structure": {"origin_choice": 2, "cell": {"a": 7.017, "c": 6.214}, "sites": [["Lu", "4a", 0, 0.75, 0.125], ["V", "4b", 0, 0.25, 0.375], ["O", "16h", 0, 0.0632, 0.1995]], "relaxed_in": "r²SCAN", "starting_structure": "a measured one from the Crystallography Open Database"}, "values": {"static_permittivity": 11.6, "electronic_permittivity": 4.14, "ionic_permittivity": 7.47, "refractive_index": 2.03, "principal_refractive_indices": [1.973, 1.973, 2.152], "birefringence": 0.179, "reflectance_below_the_gap": 0.116, "electronic_polarisability_Å3_per_formula_unit": 9.34, "static_permittivity_tensor": [[9.41, 0, 0], [0, 9.41, 0], [0, 0, 16.0]], "electronic_permittivity_tensor": [[3.89, 0, 0], [0, 3.89, 0], [0, 0, 4.63]], "born_charges_e": [{"site": "Lu", "mean": 4.32, "tensor": [[4.15, 0, 0], [0, 4.15, 0], [0, 0, 4.68]]}, {"site": "V", "mean": 3.88, "tensor": [[3.44, 0, 0], [0, 3.44, 0], [0, 0, 4.76]]}, {"site": "O", "mean": -2.05, "tensor": [[-0.81, 0, 0], [0, -2.98, -1.19], [0, -1.13, -2.36]]}], "infrared_active_frequencies_cm-1": [182, 190, 243, 315, 449, 799, 828], "permittivity_that_each_adds": [2.18, 3.21, 0.51, 0.0, 0.06, 0.98, 0.53], "other_optical_frequencies_cm-1": [97, 108, 115, 159, 189, 250, 266, 269, 358, 380, 397, 456, 494, 841, 857, 903, 922], "highest_polar_longitudinal_frequency_cm-1": 972}, "measured": ["The measured highest Raman-active phonon that isn't an LO mode is 900 cm⁻¹, by Raman spectroscopy, on a single crystal (Rafailov et al., Crystals, 2020).", "A measured frequency includes anharmonicity, which a harmonic one leaves out, and a mode that the measurement doesn't see can lie higher.", "Measured: highest zone-centre phonon 899 cm⁻¹ (Raman)."], "ground_state": {"method": "r²SCAN", "program": "dft", "energy_above_hull_meV_per_atom": 0, "magnetic_order": "none"}, "notes_on_the_results": {"notes": ["Of the 7.47 that the ions add to the mean permittivity, 3.21 comes from the vibration at 190 cm⁻¹ (kinetic energy 50% O, 37% Lu and 12% V), 2.18 from that at 182 cm⁻¹ (35% O, 34% Lu and 31% V) and 0.98 from that at 799 cm⁻¹ (68% O and 32% V). The polar vibrations' mean frequency, weighted by what each adds and taken over inverse squares, is 212 cm⁻¹.", "The lowest optical vibration's kinetic energy is 100% O, and the highest one's 100% O.", "The structure's symmetry forbids piezoelectricity."]}, "run_times": {"this_property": ["r²SCAN DFPT Γ-point phonons, permittivity and Born charges with their ground state (12 atoms, 4×4×4 k-mesh): 2.5 min on 16 vCPUs (AMD EPYC)."]}}